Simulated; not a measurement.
{"formula": "W3O8", "space_group": "Cmmm", "property": "a calculation that gave no result", "of": {"calculation": "magnetocrystalline anisotropy", "settings": {"functional": "r2SCAN", "self-consistent": false}}, "method": {"name": "magnetocrystalline anisotropy, for the crystal as relaxed in r²SCAN+U (U = 3 eV on W)", "program": "dft"}, "notes": ["The remaining notes are on the crystal's structure and ground state.", "The magnetic orders were compared without spin–orbit coupling, which is strong on W, and can change which is lowest.", "r²SCAN+U can choose the wrong magnetic order, or give one to a crystal that really has none.", "A U can give moments to a compound with one d electron that really has none, as it does the metal SrVO₃, and VO₂, whose ions really pair."], "caution": "The crystal's structure or ground state is in some doubt; see the notes after the results.", "structure": {"cell": {"a": 6.367, "b": 10.494, "c": 3.788}, "sites": [["W", "2a", 0, 0, 0], ["W", "4i", 0, 0.3156, 0], ["O", "2b", 0.5, 0, 0], ["O", "2d", 0, 0, 0.5], ["O", "4j", 0, 0.3102, 0.5], ["O", "8p", 0.1855, 0.1516, 0]], "relaxed_in": "r²SCAN+U (U = 3 eV on W)", "starting_structure": "a calculated one from the Materials Project"}, "ground_state": {"method": "r²SCAN+U", "program": "dft", "energy_above_hull_meV_per_atom": 14, "magnetic_order": "ferromagnetic"}, "notes_on_the_results": {"notes": ["The anisotropy is not settled, since the spins' response to spin–orbit coupling could not be solved.", "The remaining notes are on the crystal's structure and ground state.", "The crystal comes out as a metal with its U, which suits insulators: a U favours moments, and an order of charges or orbitals that would open a gap can be missed.", "A U works against bonds between atoms of Mo or W, and favours moments in their place: in our tests with r²SCAN, it removed the pairs of MoO₂'s measured structure, and took the real La₂Mo₂O₇ from 9 to 67 meV per atom above the hull. Here such atoms have moments and lie near enough to bond, so those moments, the structure and any gap may be false, and the crystal may seem more stable than it is."]}, "run_times": {"this_calculation": ["r²SCAN single point with force-theorem magnetic anisotropy, stopped by an error (11 atoms, 324 k-points, spin-polarised): 27 s on 16 vCPUs (AMD EPYC)."]}}